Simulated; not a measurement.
{"formula": "Au5Zn2Ga2", "space_group": "C2/m", "property": "Mössbauer parameters", "of": {"nucleus": "197Au"}, "method": {"name": "r²SCAN", "program": "dft", "known_error": "Those of linear gold(I) were 11 to 38% too small, and those of square-planar gold(III) up to 1.9 mm/s off, most of all where the measured one is near zero."}, "notes": ["Spin–orbit coupling is left out, which can move the gradients at and beside Au. In our tests it moved some heavy elements' by next to nothing, and Bi's in Bi₂Se₃ by over half.", "The line was fitted to shifts from −1.47 to +2.45 mm/s, so one outside that range may be further off."], "caution": "The crystal's structure or ground state is in some doubt; see the notes after the results.", "values": {"sites": {"Au1": {"isomer_shift_mm_per_s": null, "quadrupole_splitting_mm_per_s": -3.26, "Vzz_1e21_V_per_m2": -29.3, "asymmetry": 0.56, "Vzz_axis": "towards a neighbouring Au"}, "Au2": {"isomer_shift_mm_per_s": null, "quadrupole_splitting_mm_per_s": -2.17, "Vzz_1e21_V_per_m2": -19.6, "asymmetry": 0.5, "Vzz_axis": "towards a neighbouring Au"}, "Au3": {"isomer_shift_mm_per_s": null, "quadrupole_splitting_mm_per_s": -2.02, "Vzz_1e21_V_per_m2": -18.5, "asymmetry": 0.4, "Vzz_axis": "towards a neighbouring Zn"}}}, "structure": {"cell": {"a": 13.57, "b": 3.555, "c": 6.77, "beta": 92.51}, "sites": [["Au", "2a", 0, 0, 0], ["Au", "4i", 0.1706, 0, 0.7813], ["Au", "4i", 0.3444, 0, 0.5647], ["Zn", "4i", 0.4766, 0, 0.2966], ["Ga", "4i", 0.1796, 0, 0.1647]], "relaxed_in": "r²SCAN", "starting_structure": "a calculated one from the Alexandria database"}, "ground_state": {"method": "r²SCAN", "program": "dft", "energy_above_hull_meV_per_atom": 25, "magnetic_order": "none"}, "notes_on_the_results": {"notes": ["The parameters are for atoms at rest. Velocities are for the γ ray of 77.3 keV. The splitting has the sign of eQVzz, for the ground level's tabulated quadrupole moment Q of +547 mb (Stone, IAEA, INDC(NDS)-0833, 2021). A site's number counts its element's sites in the structure's order.", "At Au1 the isomer shift comes out as +3.25 mm/s.", "At Au2 the isomer shift comes out as +2.48 mm/s.", "At Au3 the isomer shift comes out as +3.18 mm/s.", "By Löwdin's projections in the DFT code, Au1's d orbitals hold 9.72 electrons, and dxy + dx²−y² − (dxz + dyz)/2 − dz² is +0.04, with z along the axis of Vzz; Au2's d orbitals hold 9.68 electrons, and dxy + dx²−y² − (dxz + dyz)/2 − dz² is +0.02, with z along the axis of Vzz; Au3's d orbitals hold 9.69 electrons, and dxy + dx²−y² − (dxz + dyz)/2 − dz² is +0.03, with z along the axis of Vzz. These counts move charge from anions to cations, so they compare only between sites with like neighbours, and to about 0.03 electron. A positive imbalance makes Vzz more positive, but uneven p orbitals, which aren't counted, often outweigh it.", "The isomer shift is against a source in Pt, from the density at the nucleus by a straight line that is fitted to the measured shifts of 12 sites. It misses those by nearly a fifth of their range, so the shift isn't given as a value.", "The remaining notes are on the crystal's structure and ground state.", "The crystal's relaxation moved far from the starting structure."]}, "run_times": {"this_property": ["r²SCAN single point with electric field gradients (9 atoms, 2,520 k-points): 24 s on 16 vCPUs (AMD EPYC).", "r²SCAN single point with electric field gradients on a coarser k-mesh as a check (9 atoms, 1,250 k-points): 1.9 min on 4 vCPUs (Intel Xeon).", "r²SCAN single point (9 atoms, 600 k-points): 16 s on 16 vCPUs (AMD EPYC).", "Together these used 18 vCPU-minutes."]}}